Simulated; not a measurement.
{"material": "amorphous Ga₂O₃ on GaN", "family": "amorphous insulators on GaN and silicon carbide", "design": {"channel": "GaN", "host": "Ga", "guest": null, "share": 0.1, "nitrogen": 0}, "what": "one periodic stack of amorphous Ga₂O₃ and GaN(0001), with two interfaces", "formula": "Ga172H18N120O87", "method": "Quenched from the melt with the learned potential PET-MAD, and partly relaxed in r²SCAN with the channel's inner planes held. The barriers use this stack's line-up, HSE06 edges for the channel, and dielectric-dependent PBE0 edges for the vibrating glass. The channel is two mirrored halves, whose backs are capped with hydrogen and face each other across a gap.", "check_against_measurements": {"summary": "Barriers for holes were compared with 18 photoemission values from three groups, mostly of simple oxides on GaN. A change of insulator within one group's values was 0.63 eV off, against 1.03 eV for predicting no change, but among the metal oxides alone it was hardly better than predicting no change. Barriers for electrons failed the same check (1.6 eV off, no better than no change), and oxynitrides, the interface's own dipole and the other properties are unchecked.", "properties": {"barrier for holes": {"bar": "missed, with an error in a change of 0.63 eV, where 0.5 was allowed and predicting no change gives 1.03", "least_change_taken_as_resolved": "0.65 eV"}}, "failed": {"barrier for electrons": "an error in a change of 1.63 eV, against a bar of 0.50 and 1.60 for predicting no change"}}, "caveats": ["The hybrid's gaps of these glasses can miss those of real films by about 2 eV either way. Silica's is 9.9 eV against a measured 8.9 (Afanas'ev and Stesmans, 2000), and MgO's barriers on GaN are 2.3 eV for holes and 0.1 for electrons, against a measured 1.2 and 2.8 (Supardan and colleagues, 2019)."], "caution": "Some of these results are doubtful; see the notes after them.", "against_photoemission": "In this design's mean, the insulator's conduction edge over the channel's valence edge is 0.14 eV below one group's measured value, and the barrier for holes is 0.17 eV below one group's measured value.", "quench_ps": 13.8, "barriers_ev": {"electrons": 0.519, "holes": 1.013}, "r2scan_gap_at_one_k_point_ev": 1.641, "largest_force_left_ev_angstrom": 0.11, "structure_from_learned_potential": {"lattice_angstrom": [[9.567, 5.524, 0.0], [-9.567, 5.524, 0.0], [0.0, 0.0, 48.138]], "sites_fractional": [["Ga", 0.0008, 0.4996, 0.5821], ["Ga", 0.1725, 0.8353, 0.5819], ["Ga", 0.0004, 0.0008, 0.5832], ["Ga", 0.1695, 0.337, 0.5828], ["Ga", 0.334, 0.6702, 0.5826], ["Ga", 0.3335, 0.1649, 0.5835], ["Ga", 0.497, 0.5005, 0.5812], ["Ga", 0.6652, 0.8345, 0.5836], ["Ga", 0.5014, 0.0025, 0.5838], ["Ga", 0.6671, 0.3375, 0.5797], ["Ga", 0.8359, 0.6708, 0.5811], ["Ga", 0.8358, 0.1686, 0.5824], ["N", 0.1662, 0.6663, 0.5689], ["N", 0.3368, 0.0027, 0.5691], ["N", 0.168, 0.1688, 0.5704], ["N", 0.3331, 0.5026, 0.5691], ["N", 0.499, 0.8368, 0.5695], ["N", 0.4965, 0.3327, 0.569], ["N", 0.6661, 0.6678, 0.5693], ["N", 0.8347, 0.0012, 0.5699], ["N", 0.6679, 0.1681, 0.5695], ["N", 0.8362, 0.5035, 0.5688], ["N", 0.0043, 0.8363, 0.5697], ["N", 0.0027, 0.3339, 0.5691], ["Ga", 0.1668, 0.6666, 0.5287], ["Ga", 0.3343, 0.0006, 0.5289], ["Ga", 0.1669, 0.167, 0.5294], ["Ga", 0.3329, 0.5004, 0.5287], ["Ga", 0.4997, 0.834, 0.5292], ["Ga", 0.4986, 0.3327, 0.5285], ["Ga", 0.6664, 0.6673, 0.5288], ["Ga", 0.8335, 0.0, 0.5293], ["Ga", 0.6665, 0.1658, 0.5289], ["Ga", 0.8344, 0.5008, 0.5284], ["Ga", 0.0011, 0.8341, 0.5289], ["Ga", 0.0005, 0.3333, 0.5288], ["N", 0.0, 0.5, 0.5156], ["N", 0.1667, 0.8333, 0.5156], ["N", 0.0, 0.0, 0.5156], ["N", 0.1667, 0.3333, 0.5156], ["N", 0.3333, 0.6667, 0.5156], ["N", 0.3333, 0.1667, 0.5156], ["N", 0.5, 0.5, 0.5156], ["N", 0.6667, 0.8333, 0.5156], ["N", 0.5, 0.0, 0.5156], ["N", 0.6667, 0.3333, 0.5156], ["N", 0.8333, 0.6667, 0.5156], ["N", 0.8333, 0.1667, 0.5156], ["Ga", 0.0, 0.5, 0.475], ["Ga", 0.1667, 0.8333, 0.475], ["Ga", 0.0, 0.0, 0.475], ["Ga", 0.1667, 0.3333, 0.475], ["Ga", 0.3333, 0.6667, 0.475], ["Ga", 0.3333, 0.1667, 0.475], ["Ga", 0.5, 0.5, 0.475], ["Ga", 0.6667, 0.8333, 0.475], ["Ga", 0.5, 0.0, 0.475], ["Ga", 0.6667, 0.3333, 0.475], ["Ga", 0.8333, 0.6667, 0.475], ["Ga", 0.8333, 0.1667, 0.475], ["N", 0.1667, 0.6667, 0.4617], ["N", 0.3333, 1.0, 0.4617], ["N", 0.1667, 0.1667, 0.4617], ["N", 0.3333, 0.5, 0.4617], ["N", 0.5, 0.8333, 0.4617], ["N", 0.5, 0.3333, 0.4617], ["N", 0.6667, 0.6667, 0.4617], ["N", 0.8333, 1.0, 0.4617], ["N", 0.6667, 0.1667, 0.4617], ["N", 0.8333, 0.5, 0.4617], ["N", 0.0, 0.8333, 0.4617], ["N", 1.0, 0.3333, 0.4617], ["Ga", 0.1667, 0.6667, 0.421], ["Ga", 0.3333, 1.0, 0.421], ["Ga", 0.1667, 0.1667, 0.421], ["Ga", 0.3333, 0.5, 0.421], ["Ga", 0.5, 0.8333, 0.421], ["Ga", 0.5, 0.3333, 0.421], ["Ga", 0.6667, 0.6667, 0.421], ["Ga", 0.8333, 1.0, 0.421], ["Ga", 0.6667, 0.1667, 0.421], ["Ga", 0.8333, 0.5, 0.421], ["Ga", 0.0, 0.8333, 0.421], ["Ga", 1.0, 0.3333, 0.421], ["N", 0.0, 0.5, 0.4077], ["N", 0.1667, 0.8333, 0.4077], ["N", 0.0, 0.0, 0.4077], ["N", 0.1667, 0.3333, 0.4077], ["N", 0.3333, 0.6667, 0.4077], ["N", 0.3333, 0.1667, 0.4077], ["N", 0.5, 0.5, 0.4077], ["N", 0.6667, 0.8333, 0.4077], ["N", 0.5, 0.0, 0.4077], ["N", 0.6667, 0.3333, 0.4077], ["N", 0.8333, 0.6667, 0.4077], ["N", 0.8333, 0.1667, 0.4077], ["Ga", 0.0, 0.5, 0.367], ["Ga", 0.1667, 0.8333, 0.367], ["Ga", 0.0, 0.0, 0.367], ["Ga", 0.1667, 0.3333, 0.367], ["Ga", 0.3333, 0.6667, 0.367], ["Ga", 0.3333, 0.1667, 0.367], ["Ga", 0.5, 0.5, 0.367], ["Ga", 0.6667, 0.8333, 0.367], ["Ga", 0.5, 0.0, 0.367], ["Ga", 0.6667, 0.3333, 0.367], ["Ga", 0.8333, 0.6667, 0.367], ["Ga", 0.8333, 0.1667, 0.367], ["N", 0.1667, 0.6667, 0.3537], ["N", 0.3333, 1.0, 0.3537], ["N", 0.1667, 0.1667, 0.3537], ["N", 0.3333, 0.5, 0.3537], ["N", 0.5, 0.8333, 0.3537], ["N", 0.5, 0.3333, 0.3537], ["N", 0.6667, 0.6667, 0.3537], ["N", 0.8333, 1.0, 0.3537], ["N", 0.6667, 0.1667, 0.3537], ["N", 0.8333, 0.5, 0.3537], ["N", 0.0, 0.8333, 0.3537], ["N", 1.0, 0.3333, 0.3537], ["H", 0.3333, 1.0, 0.3326], ["H", 0.1667, 0.1667, 0.3326], ["H", 0.3333, 0.5, 0.3326], ["H", 0.5, 0.8333, 0.3326], ["H", 0.6667, 0.6667, 0.3326], ["H", 0.6667, 0.1667, 0.3326], ["H", 0.8333, 0.5, 0.3326], ["H", 0.0, 0.8333, 0.3326], ["H", 1.0, 0.3333, 0.3326], ["Ga", 0.0063, 0.4983, 0.9987], ["Ga", 0.1686, 0.8338, 1.0], ["Ga", 0.9993, 0.9973, 0.9999], ["Ga", 0.1702, 0.3289, 0.0019], ["Ga", 0.3343, 0.6659, 0.9984], ["Ga", 0.3332, 0.1633, 0.9994], ["Ga", 0.5048, 0.4979, 0.9971], ["Ga", 0.6684, 0.8297, 0.0009], ["Ga", 0.5056, 0.9979, 0.001], ["Ga", 0.6652, 0.3286, 0.0018], ["Ga", 0.835, 0.6644, 0.0012], ["Ga", 0.8349, 0.1681, 0.0001], ["N", 0.1686, 0.6662, 0.0127], ["N", 0.3378, 0.9987, 0.0129], ["N", 0.1664, 0.1605, 0.0141], ["N", 0.3376, 0.5004, 0.0116], ["N", 0.5006, 0.8285, 0.0133], ["N", 0.4977, 0.3298, 0.0134], ["N", 0.6674, 0.6635, 0.0139], ["N", 0.8339, 0.0005, 0.0129], ["N", 0.6692, 0.1651, 0.0144], ["N", 0.8378, 0.497, 0.0126], ["N", 0.0017, 0.8328, 0.0134], ["N", 0.0031, 0.3327, 0.0136], ["Ga", 0.1671, 0.6665, 0.0534], ["Ga", 0.3341, 0.0002, 0.0536], ["Ga", 0.1667, 0.1654, 0.0542], ["Ga", 0.3351, 0.501, 0.053], ["Ga", 0.4998, 0.8323, 0.0538], ["Ga", 0.4991, 0.3332, 0.0536], ["Ga", 0.666, 0.6656, 0.0539], ["Ga", 0.8336, 0.0004, 0.0537], ["Ga", 0.6672, 0.1664, 0.0544], ["Ga", 0.8346, 0.4998, 0.0536], ["Ga", 0.0004, 0.8336, 0.0539], ["Ga", 0.0001, 0.3335, 0.0539], ["N", 0.0, 0.5, 0.0672], ["N", 0.1667, 0.8333, 0.0672], ["N", 0.0, 0.0, 0.0672], ["N", 0.1667, 0.3333, 0.0672], ["N", 0.3333, 0.6667, 0.0672], ["N", 0.3333, 0.1667, 0.0672], ["N", 0.5, 0.5, 0.0672], ["N", 0.6667, 0.8333, 0.0672], ["N", 0.5, 0.0, 0.0672], ["N", 0.6667, 0.3333, 0.0672], ["N", 0.8333, 0.6667, 0.0672], ["N", 0.8333, 0.1667, 0.0672], ["Ga", 0.0, 0.5, 0.1079], ["Ga", 0.1667, 0.8333, 0.1079], ["Ga", 0.0, 0.0, 0.1079], ["Ga", 0.1667, 0.3333, 0.1079], ["Ga", 0.3333, 0.6667, 0.1079], ["Ga", 0.3333, 0.1667, 0.1079], ["Ga", 0.5, 0.5, 0.1079], ["Ga", 0.6667, 0.8333, 0.1079], ["Ga", 0.5, 0.0, 0.1079], ["Ga", 0.6667, 0.3333, 0.1079], ["Ga", 0.8333, 0.6667, 0.1079], ["Ga", 0.8333, 0.1667, 0.1079], ["N", 0.1667, 0.6667, 0.1212], ["N", 0.3333, 1.0, 0.1212], ["N", 0.1667, 0.1667, 0.1212], ["N", 0.3333, 0.5, 0.1212], ["N", 0.5, 0.8333, 0.1212], ["N", 0.5, 0.3333, 0.1212], ["N", 0.6667, 0.6667, 0.1212], ["N", 0.8333, 1.0, 0.1212], ["N", 0.6667, 0.1667, 0.1212], ["N", 0.8333, 0.5, 0.1212], ["N", 0.0, 0.8333, 0.1212], ["N", 1.0, 0.3333, 0.1212], ["Ga", 0.1667, 0.6667, 0.1619], ["Ga", 0.3333, 1.0, 0.1619], ["Ga", 0.1667, 0.1667, 0.1619], ["Ga", 0.3333, 0.5, 0.1619], ["Ga", 0.5, 0.8333, 0.1619], ["Ga", 0.5, 0.3333, 0.1619], ["Ga", 0.6667, 0.6667, 0.1619], ["Ga", 0.8333, 1.0, 0.1619], ["Ga", 0.6667, 0.1667, 0.1619], ["Ga", 0.8333, 0.5, 0.1619], ["Ga", 0.0, 0.8333, 0.1619], ["Ga", 1.0, 0.3333, 0.1619], ["N", 0.0, 0.5, 0.1752], ["N", 0.1667, 0.8333, 0.1752], ["N", 0.0, 0.0, 0.1752], ["N", 0.1667, 0.3333, 0.1752], ["N", 0.3333, 0.6667, 0.1752], ["N", 0.3333, 0.1667, 0.1752], ["N", 0.5, 0.5, 0.1752], ["N", 0.6667, 0.8333, 0.1752], ["N", 0.5, 0.0, 0.1752], ["N", 0.6667, 0.3333, 0.1752], ["N", 0.8333, 0.6667, 0.1752], ["N", 0.8333, 0.1667, 0.1752], ["Ga", 0.0, 0.5, 0.2158], ["Ga", 0.1667, 0.8333, 0.2158], ["Ga", 0.0, 0.0, 0.2158], ["Ga", 0.1667, 0.3333, 0.2158], ["Ga", 0.3333, 0.6667, 0.2158], ["Ga", 0.3333, 0.1667, 0.2158], ["Ga", 0.5, 0.5, 0.2158], ["Ga", 0.6667, 0.8333, 0.2158], ["Ga", 0.5, 0.0, 0.2158], ["Ga", 0.6667, 0.3333, 0.2158], ["Ga", 0.8333, 0.6667, 0.2158], ["Ga", 0.8333, 0.1667, 0.2158], ["N", 0.1667, 0.6667, 0.2291], ["N", 0.3333, 1.0, 0.2291], ["N", 0.1667, 0.1667, 0.2291], ["N", 0.3333, 0.5, 0.2291], ["N", 0.5, 0.8333, 0.2291], ["N", 0.5, 0.3333, 0.2291], ["N", 0.6667, 0.6667, 0.2291], ["N", 0.8333, 1.0, 0.2291], ["N", 0.6667, 0.1667, 0.2291], ["N", 0.8333, 0.5, 0.2291], ["N", 0.0, 0.8333, 0.2291], ["N", 1.0, 0.3333, 0.2291], ["H", 0.3333, 1.0, 0.2503], ["H", 0.1667, 0.1667, 0.2503], ["H", 0.3333, 0.5, 0.2503], ["H", 0.5, 0.8333, 0.2503], ["H", 0.6667, 0.6667, 0.2503], ["H", 0.6667, 0.1667, 0.2503], ["H", 0.8333, 0.5, 0.2503], ["H", 0.0, 0.8333, 0.2503], ["H", 1.0, 0.3333, 0.2503], ["Ga", 0.0149, 0.3456, 0.6395], ["O", 0.1746, 0.3449, 0.6225], ["O", 0.7579, 0.4769, 0.9158], ["O", 0.6494, 0.8963, 0.758], ["O", 0.6652, 0.1078, 0.7831], ["O", 0.4251, 0.4052, 0.8267], ["O", 0.609, 0.2658, 0.8277], ["O", 0.3451, 0.7, 0.9594], ["Ga", 0.4555, 0.0732, 0.8397], ["O", 0.222, 0.4805, 0.7927], ["Ga", 0.5202, 0.8374, 0.9448], ["Ga", 0.193, 0.8638, 0.7982], ["O", 0.4636, 0.4033, 0.7093], ["Ga", 0.6894, 0.9532, 0.7964], ["O", 0.9733, 0.2383, 0.6716], ["Ga", 0.1295, 0.1435, 0.9426], ["Ga", 0.6024, 0.4275, 0.8364], ["O", 0.6709, 0.7245, 0.7137], ["O", 0.6311, 0.9668, 0.6747], ["O", 0.7231, 0.3945, 0.7697], ["O", 0.8399, 0.2095, 0.6201], ["O", 0.0853, 0.6588, 0.9106], ["Ga", 0.0922, 0.2106, 0.6986], ["Ga", 0.2271, 0.4487, 0.7532], ["O", 0.99, 0.8252, 0.7133], ["Ga", 0.9389, 0.6904, 0.8327], ["O", 0.2703, 0.3042, 0.7662], ["Ga", 0.1572, 0.662, 0.6392], ["O", 0.7148, 0.8245, 0.8574], ["O", 0.0819, 0.6773, 0.8166], ["Ga", 0.1851, 0.692, 0.9416], ["O", 0.9863, 0.3051, 0.8588], ["Ga", 0.795, 0.1309, 0.689], ["O", 0.6708, 0.8249, 0.962], ["O", 0.0202, 0.6883, 0.6612], ["O", 0.3114, 0.1342, 0.622], ["Ga", 0.9144, 0.6325, 0.9056], ["O", 0.4403, 0.1337, 0.6769], ["O", 0.3864, 0.6307, 0.7434], ["O", 0.4956, 0.6335, 0.6657], ["Ga", 0.4883, 0.0007, 0.6928], ["O", 0.3455, 0.0177, 0.8097], ["O", 0.0551, 0.5026, 0.9602], ["O", 0.4361, 0.9277, 0.7293], ["O", 0.1782, 0.6949, 0.7129], ["O", 0.7409, 0.2614, 0.6682], ["O", 0.2672, 0.3171, 0.8797], ["O", 0.6376, 0.1523, 0.9091], ["O", 0.1126, 0.2079, 0.8168], ["O", 0.319, 0.6547, 0.6209], ["Ga", 0.2766, 0.3521, 0.8037], ["Ga", 0.8902, 0.4796, 0.7428], ["O", 0.206, 0.8326, 0.6196], ["O", 0.4899, 0.4928, 0.6203], ["O", 0.8237, 0.6624, 0.9632], ["Ga", 0.8225, 0.8167, 0.9464], ["O", 0.822, 0.6703, 0.6197], ["O", 0.3515, 0.9055, 0.9201], ["Ga", 0.758, 0.598, 0.7789], ["O", 0.9361, 0.6431, 0.7632], ["Ga", 0.1323, 0.8115, 0.6893], ["Ga", 0.512, 0.9784, 0.8967], ["Ga", 0.5388, 0.7976, 0.8491], ["O", 0.1731, 0.5217, 0.6629], ["O", 0.544, 0.8085, 0.8111], ["Ga", 0.6373, 0.8218, 0.6551], ["Ga", 0.5777, 0.5666, 0.6913], ["Ga", 0.7366, 0.7033, 0.8774], ["O", 0.6759, 0.138, 0.716], ["O", 0.1622, 0.3865, 0.7164], ["O", 0.9787, 0.9827, 0.9606], ["O", 0.5255, 0.4894, 0.9601], ["Ga", 0.3425, 0.5218, 0.6405], ["Ga", 0.4048, 0.4788, 0.8628], ["Ga", 0.1002, 0.5571, 0.7914], ["Ga", 0.259, 0.1382, 0.753], ["O", 0.0154, 0.4985, 0.6205], ["O", 0.5114, 0.9578, 0.8579], ["Ga", 0.8521, 0.868, 0.7024], ["O", 0.884, 0.6663, 0.8682], ["O", 0.0523, 0.4761, 0.7555], ["Ga", 0.0163, 0.328, 0.9467], ["Ga", 0.0679, 0.2398, 0.8805], ["O", 0.6494, 0.8596, 0.6194], ["Ga", 0.6596, 0.5085, 0.6323], ["O", 0.727, 0.4623, 0.7214], ["O", 0.0197, 0.8725, 0.8186], ["O", 0.8557, 0.0529, 0.8157], ["O", 0.3874, 0.1212, 0.8692], ["O", 0.236, 0.2518, 0.6699], ["Ga", 0.6745, 0.4828, 0.9467], ["Ga", 0.3344, 0.9958, 0.6427], ["Ga", 0.1607, 0.1201, 0.6422], ["O", 0.005, 0.9901, 0.6217], ["Ga", 0.2724, 0.99, 0.9381], ["O", 0.4394, 0.195, 0.7422], ["O", 0.8322, 0.7599, 0.9115], ["O", 0.9038, 0.0542, 0.7075], ["Ga", 0.9792, 0.8217, 0.7522], ["O", 0.183, 0.0603, 0.915], ["O", 0.0367, 0.2244, 0.9183], ["O", 0.6821, 0.5065, 0.6694], ["O", 0.9182, 0.3647, 0.8049], ["O", 0.1476, 0.9573, 0.7667], ["O", 0.0552, 0.0685, 0.8664], ["Ga", 0.9544, 0.8151, 0.6447], ["Ga", 0.9669, 0.2507, 0.8233], ["Ga", 0.6705, 0.1766, 0.9449], ["O", 0.58, 0.5367, 0.7631], ["O", 0.1672, 0.8298, 0.9616], ["O", 0.5483, 0.0042, 0.9635], ["O", 0.1483, 0.2949, 0.9643], ["O", 0.8065, 0.7827, 0.7666], ["O", 0.1269, 0.9557, 0.6634], ["Ga", 0.7278, 0.2855, 0.798], ["O", 0.7596, 0.5688, 0.8168], ["Ga", 0.597, 0.7104, 0.7504], ["O", 0.8091, 0.8234, 0.6653], ["Ga", 0.1169, 0.512, 0.6999], ["Ga", 0.6758, 0.202, 0.6336], ["Ga", 0.3578, 0.2209, 0.6957], ["Ga", 0.563, 0.3821, 0.7424], ["Ga", 0.7654, 0.4142, 0.6877], ["O", 0.5612, 0.8503, 0.909], ["O", 0.3185, 0.8703, 0.6717], ["O", 0.2883, 0.1315, 0.9621], ["Ga", 0.3102, 0.7507, 0.7422], ["Ga", 0.9968, 0.0172, 0.8298], ["O", 0.6652, 0.3537, 0.6183], ["O", 0.9303, 0.4479, 0.7051], ["O", 0.59, 0.5143, 0.8688], ["O", 0.193, 0.1344, 0.7171], ["Ga", 0.6077, 0.0347, 0.7477], ["O", 0.8406, 0.2064, 0.9616], ["O", 0.3927, 0.631, 0.8607], ["O", 0.5096, 0.0474, 0.6223], ["O", 0.6553, 0.3166, 0.9636], ["Ga", 0.2398, 0.1304, 0.8791], ["O", 0.232, 0.7461, 0.7753]]}, "structure_after_r2scan": {"lattice_angstrom": [[9.567, 5.524, 0.0], [-9.567, 5.524, 0.0], [0.0, 0.0, 48.138]], "sites_fractional": [["Ga", 0.9994, 0.4989, 0.5824], ["Ga", 0.171, 0.8344, 0.5821], ["Ga", 0.9988, 0.9998, 0.5835], ["Ga", 0.1682, 0.3367, 0.5831], ["Ga", 0.3322, 0.6694, 0.5829], ["Ga", 0.3314, 0.1637, 0.584], ["Ga", 0.4958, 0.5001, 0.5815], ["Ga", 0.6638, 0.8339, 0.5836], ["Ga", 0.4996, 0.0019, 0.5839], ["Ga", 0.6655, 0.3366, 0.5799], ["Ga", 0.8346, 0.6702, 0.5812], ["Ga", 0.8346, 0.1685, 0.5825], ["N", 0.1649, 0.6657, 0.569], ["N", 0.3351, 0.0022, 0.5693], ["N", 0.1665, 0.1682, 0.5706], ["N", 0.3318, 0.5023, 0.5693], ["N", 0.4974, 0.836, 0.5697], ["N", 0.4948, 0.3317, 0.5692], ["N", 0.6651, 0.6674, 0.5693], ["N", 0.8335, 0.0009, 0.57], ["N", 0.6666, 0.1676, 0.5696], ["N", 0.8349, 0.5028, 0.5689], ["N", 0.003, 0.8357, 0.5698], ["N", 0.0017, 0.3337, 0.5692], ["Ga", 0.1667, 0.6666, 0.5288], ["Ga", 0.3342, 0.0006, 0.529], ["Ga", 0.1668, 0.167, 0.5296], ["Ga", 0.3327, 0.5004, 0.5288], ["Ga", 0.4995, 0.834, 0.5293], ["Ga", 0.4983, 0.3326, 0.5287], ["Ga", 0.6663, 0.6672, 0.5288], ["Ga", 0.8334, 0.0001, 0.5294], ["Ga", 0.6663, 0.1658, 0.5289], ["Ga", 0.8344, 0.5008, 0.5285], ["Ga", 0.001, 0.8341, 0.529], ["Ga", 0.0005, 0.3334, 0.5289], ["N", 0.0, 0.5, 0.5156], ["N", 0.1667, 0.8333, 0.5156], ["N", 0.0, 0.0, 0.5156], ["N", 0.1667, 0.3333, 0.5156], ["N", 0.3333, 0.6667, 0.5156], ["N", 0.3333, 0.1667, 0.5156], ["N", 0.5, 0.5, 0.5156], ["N", 0.6667, 0.8333, 0.5156], ["N", 0.5, 0.0, 0.5156], ["N", 0.6667, 0.3333, 0.5156], ["N", 0.8333, 0.6667, 0.5156], ["N", 0.8333, 0.1667, 0.5156], ["Ga", 0.0, 0.5, 0.475], ["Ga", 0.1667, 0.8333, 0.475], ["Ga", 0.0, 0.0, 0.475], ["Ga", 0.1667, 0.3333, 0.475], ["Ga", 0.3333, 0.6667, 0.475], ["Ga", 0.3333, 0.1667, 0.475], ["Ga", 0.5, 0.5, 0.475], ["Ga", 0.6667, 0.8333, 0.475], ["Ga", 0.5, 0.0, 0.475], ["Ga", 0.6667, 0.3333, 0.475], ["Ga", 0.8333, 0.6667, 0.475], ["Ga", 0.8333, 0.1667, 0.475], ["N", 0.1667, 0.6667, 0.4617], ["N", 0.3333, 1.0, 0.4617], ["N", 0.1667, 0.1667, 0.4617], ["N", 0.3333, 0.5, 0.4617], ["N", 0.5, 0.8333, 0.4617], ["N", 0.5, 0.3333, 0.4617], ["N", 0.6667, 0.6667, 0.4617], ["N", 0.8333, 1.0, 0.4617], ["N", 0.6667, 0.1667, 0.4617], ["N", 0.8333, 0.5, 0.4617], ["N", 0.0, 0.8333, 0.4617], ["N", 1.0, 0.3333, 0.4617], ["Ga", 0.1667, 0.6667, 0.421], ["Ga", 0.3333, 1.0, 0.421], ["Ga", 0.1667, 0.1667, 0.421], ["Ga", 0.3333, 0.5, 0.421], ["Ga", 0.5, 0.8333, 0.421], ["Ga", 0.5, 0.3333, 0.421], ["Ga", 0.6667, 0.6667, 0.421], ["Ga", 0.8333, 1.0, 0.421], ["Ga", 0.6667, 0.1667, 0.421], ["Ga", 0.8333, 0.5, 0.421], ["Ga", 0.0, 0.8333, 0.421], ["Ga", 1.0, 0.3333, 0.421], ["N", 0.0, 0.5, 0.4077], ["N", 0.1667, 0.8333, 0.4077], ["N", 0.0, 0.0, 0.4077], ["N", 0.1667, 0.3333, 0.4077], ["N", 0.3333, 0.6667, 0.4077], ["N", 0.3333, 0.1667, 0.4077], ["N", 0.5, 0.5, 0.4077], ["N", 0.6667, 0.8333, 0.4077], ["N", 0.5, 0.0, 0.4077], ["N", 0.6667, 0.3333, 0.4077], ["N", 0.8333, 0.6667, 0.4077], ["N", 0.8333, 0.1667, 0.4077], ["Ga", 0.0, 0.5, 0.367], ["Ga", 0.1667, 0.8333, 0.367], ["Ga", 0.0, 0.0, 0.367], ["Ga", 0.1667, 0.3333, 0.367], ["Ga", 0.3333, 0.6667, 0.367], ["Ga", 0.3333, 0.1667, 0.367], ["Ga", 0.5, 0.5, 0.367], ["Ga", 0.6667, 0.8333, 0.367], ["Ga", 0.5, 0.0, 0.367], ["Ga", 0.6667, 0.3333, 0.367], ["Ga", 0.8333, 0.6667, 0.367], ["Ga", 0.8333, 0.1667, 0.367], ["N", 0.1667, 0.6667, 0.3537], ["N", 0.3333, 1.0, 0.3537], ["N", 0.1667, 0.1667, 0.3537], ["N", 0.3333, 0.5, 0.3537], ["N", 0.5, 0.8333, 0.3537], ["N", 0.5, 0.3333, 0.3537], ["N", 0.6667, 0.6667, 0.3537], ["N", 0.8333, 1.0, 0.3537], ["N", 0.6667, 0.1667, 0.3537], ["N", 0.8333, 0.5, 0.3537], ["N", 0.0, 0.8333, 0.3537], ["N", 1.0, 0.3333, 0.3537], ["H", 0.3333, 1.0, 0.3326], ["H", 0.1667, 0.1667, 0.3326], ["H", 0.3333, 0.5, 0.3326], ["H", 0.5, 0.8333, 0.3326], ["H", 0.6667, 0.6667, 0.3326], ["H", 0.6667, 0.1667, 0.3326], ["H", 0.8333, 0.5, 0.3326], ["H", 0.0, 0.8333, 0.3326], ["H", 1.0, 0.3333, 0.3326], ["Ga", 0.0053, 0.4995, 0.9988], ["Ga", 0.1672, 0.8346, 0.0], ["Ga", 0.9982, 0.9983, 0.9999], ["Ga", 0.1689, 0.3298, 0.002], ["Ga", 0.3329, 0.6671, 0.9985], ["Ga", 0.3313, 0.1638, 0.9995], ["Ga", 0.5034, 0.4987, 0.9974], ["Ga", 0.667, 0.8302, 0.0012], ["Ga", 0.5046, 0.999, 0.0011], ["Ga", 0.6641, 0.3296, 0.0019], ["Ga", 0.8339, 0.6652, 0.0013], ["Ga", 0.8336, 0.1691, 0.0002], ["N", 0.1677, 0.6672, 0.0128], ["N", 0.3366, 0.9992, 0.0129], ["N", 0.165, 0.1615, 0.0141], ["N", 0.3364, 0.5016, 0.0117], ["N", 0.4995, 0.8295, 0.0135], ["N", 0.4965, 0.3304, 0.0135], ["N", 0.6666, 0.6642, 0.0141], ["N", 0.833, 0.0014, 0.013], ["N", 0.6683, 0.166, 0.0146], ["N", 0.8371, 0.4981, 0.0127], ["N", 0.0008, 0.8338, 0.0134], ["N", 0.002, 0.3337, 0.0136], ["Ga", 0.1669, 0.6666, 0.0534], ["Ga", 0.3339, 0.0003, 0.0536], ["Ga", 0.1665, 0.1655, 0.0542], ["Ga", 0.335, 0.5011, 0.053], ["Ga", 0.4996, 0.8324, 0.0539], ["Ga", 0.4988, 0.3332, 0.0537], ["Ga", 0.666, 0.6657, 0.054], ["Ga", 0.8335, 0.0005, 0.0537], ["Ga", 0.667, 0.1665, 0.0545], ["Ga", 0.8346, 0.4999, 0.0536], ["Ga", 0.0003, 0.8337, 0.0539], ["Ga", 1.0, 0.3336, 0.0539], ["N", 0.0, 0.5, 0.0672], ["N", 0.1667, 0.8333, 0.0672], ["N", 0.0, 0.0, 0.0672], ["N", 0.1667, 0.3333, 0.0672], ["N", 0.3333, 0.6667, 0.0672], ["N", 0.3333, 0.1667, 0.0672], ["N", 0.5, 0.5, 0.0672], ["N", 0.6667, 0.8333, 0.0672], ["N", 0.5, 0.0, 0.0672], ["N", 0.6667, 0.3333, 0.0672], ["N", 0.8333, 0.6667, 0.0672], ["N", 0.8333, 0.1667, 0.0672], ["Ga", 0.0, 0.5, 0.1079], ["Ga", 0.1667, 0.8333, 0.1079], ["Ga", 0.0, 0.0, 0.1079], ["Ga", 0.1667, 0.3333, 0.1079], ["Ga", 0.3333, 0.6667, 0.1079], ["Ga", 0.3333, 0.1667, 0.1079], ["Ga", 0.5, 0.5, 0.1079], ["Ga", 0.6667, 0.8333, 0.1079], ["Ga", 0.5, 0.0, 0.1079], ["Ga", 0.6667, 0.3333, 0.1079], ["Ga", 0.8333, 0.6667, 0.1079], ["Ga", 0.8333, 0.1667, 0.1079], ["N", 0.1667, 0.6667, 0.1212], ["N", 0.3333, 1.0, 0.1212], ["N", 0.1667, 0.1667, 0.1212], ["N", 0.3333, 0.5, 0.1212], ["N", 0.5, 0.8333, 0.1212], ["N", 0.5, 0.3333, 0.1212], ["N", 0.6667, 0.6667, 0.1212], ["N", 0.8333, 1.0, 0.1212], ["N", 0.6667, 0.1667, 0.1212], ["N", 0.8333, 0.5, 0.1212], ["N", 0.0, 0.8333, 0.1212], ["N", 1.0, 0.3333, 0.1212], ["Ga", 0.1667, 0.6667, 0.1619], ["Ga", 0.3333, 1.0, 0.1619], ["Ga", 0.1667, 0.1667, 0.1619], ["Ga", 0.3333, 0.5, 0.1619], ["Ga", 0.5, 0.8333, 0.1619], ["Ga", 0.5, 0.3333, 0.1619], ["Ga", 0.6667, 0.6667, 0.1619], ["Ga", 0.8333, 1.0, 0.1619], ["Ga", 0.6667, 0.1667, 0.1619], ["Ga", 0.8333, 0.5, 0.1619], ["Ga", 0.0, 0.8333, 0.1619], ["Ga", 1.0, 0.3333, 0.1619], ["N", 0.0, 0.5, 0.1752], ["N", 0.1667, 0.8333, 0.1752], ["N", 0.0, 0.0, 0.1752], ["N", 0.1667, 0.3333, 0.1752], ["N", 0.3333, 0.6667, 0.1752], ["N", 0.3333, 0.1667, 0.1752], ["N", 0.5, 0.5, 0.1752], ["N", 0.6667, 0.8333, 0.1752], ["N", 0.5, 0.0, 0.1752], ["N", 0.6667, 0.3333, 0.1752], ["N", 0.8333, 0.6667, 0.1752], ["N", 0.8333, 0.1667, 0.1752], ["Ga", 0.0, 0.5, 0.2158], ["Ga", 0.1667, 0.8333, 0.2158], ["Ga", 0.0, 0.0, 0.2158], ["Ga", 0.1667, 0.3333, 0.2158], ["Ga", 0.3333, 0.6667, 0.2158], ["Ga", 0.3333, 0.1667, 0.2158], ["Ga", 0.5, 0.5, 0.2158], ["Ga", 0.6667, 0.8333, 0.2158], ["Ga", 0.5, 0.0, 0.2158], ["Ga", 0.6667, 0.3333, 0.2158], ["Ga", 0.8333, 0.6667, 0.2158], ["Ga", 0.8333, 0.1667, 0.2158], ["N", 0.1667, 0.6667, 0.2291], ["N", 0.3333, 1.0, 0.2291], ["N", 0.1667, 0.1667, 0.2291], ["N", 0.3333, 0.5, 0.2291], ["N", 0.5, 0.8333, 0.2291], ["N", 0.5, 0.3333, 0.2291], ["N", 0.6667, 0.6667, 0.2291], ["N", 0.8333, 1.0, 0.2291], ["N", 0.6667, 0.1667, 0.2291], ["N", 0.8333, 0.5, 0.2291], ["N", 0.0, 0.8333, 0.2291], ["N", 1.0, 0.3333, 0.2291], ["H", 0.3333, 1.0, 0.2503], ["H", 0.1667, 0.1667, 0.2503], ["H", 0.3333, 0.5, 0.2503], ["H", 0.5, 0.8333, 0.2503], ["H", 0.6667, 0.6667, 0.2503], ["H", 0.6667, 0.1667, 0.2503], ["H", 0.8333, 0.5, 0.2503], ["H", 0.0, 0.8333, 0.2503], ["H", 1.0, 0.3333, 0.2503], ["Ga", 0.0137, 0.3453, 0.6399], ["O", 0.1736, 0.3461, 0.6227], ["O", 0.7522, 0.4765, 0.9157], ["O", 0.6389, 0.8898, 0.7587], ["O", 0.6557, 0.1047, 0.783], ["O", 0.4162, 0.4048, 0.8273], ["O", 0.6007, 0.264, 0.8275], ["O", 0.3427, 0.7036, 0.9596], ["Ga", 0.4483, 0.0745, 0.8403], ["O", 0.2126, 0.4773, 0.7931], ["Ga", 0.5189, 0.8388, 0.9451], ["Ga", 0.1853, 0.8601, 0.7986], ["O", 0.4562, 0.3998, 0.7091], ["Ga", 0.677, 0.9495, 0.797], ["O", 0.9673, 0.2351, 0.6718], ["Ga", 0.1251, 0.1448, 0.9426], ["Ga", 0.5924, 0.4243, 0.837], ["O", 0.6638, 0.7199, 0.7138], ["O", 0.6252, 0.9617, 0.6747], ["O", 0.7129, 0.3897, 0.7695], ["O", 0.8383, 0.2099, 0.6202], ["O", 0.0786, 0.6599, 0.9107], ["Ga", 0.0845, 0.2051, 0.699], ["Ga", 0.2196, 0.4438, 0.7537], ["O", 0.9843, 0.8203, 0.7137], ["Ga", 0.9298, 0.6891, 0.8326], ["O", 0.2623, 0.2998, 0.7671], ["Ga", 0.1551, 0.6612, 0.6398], ["O", 0.71, 0.8268, 0.8571], ["O", 0.073, 0.6746, 0.8168], ["Ga", 0.182, 0.6942, 0.9413], ["O", 0.9677, 0.2957, 0.8592], ["Ga", 0.7885, 0.126, 0.689], ["O", 0.667, 0.8241, 0.9625], ["O", 0.0151, 0.6841, 0.6614], ["O", 0.3069, 0.13, 0.6224], ["Ga", 0.9077, 0.6331, 0.9056], ["O", 0.4295, 0.1243, 0.6776], ["O", 0.3788, 0.6256, 0.7437], ["O", 0.4902, 0.6306, 0.6659], ["Ga", 0.4817, 0.9939, 0.6929], ["O", 0.3376, 0.0129, 0.8103], ["O", 0.0545, 0.505, 0.9604], ["O", 0.4284, 0.9224, 0.7293], ["O", 0.1707, 0.6894, 0.7132], ["O", 0.7317, 0.2558, 0.6686], ["O", 0.2558, 0.3184, 0.8799], ["O", 0.6303, 0.1553, 0.9095], ["O", 0.1019, 0.2056, 0.8176], ["O", 0.3164, 0.6534, 0.6211], ["Ga", 0.2663, 0.3493, 0.8046], ["Ga", 0.8823, 0.4747, 0.7429], ["O", 0.2036, 0.8308, 0.6198], ["O", 0.4886, 0.4932, 0.6204], ["O", 0.82, 0.6634, 0.9632], ["Ga", 0.8185, 0.8174, 0.9465], ["O", 0.8202, 0.6681, 0.6198], ["O", 0.3444, 0.9066, 0.9196], ["Ga", 0.7493, 0.5921, 0.779], ["O", 0.9283, 0.6372, 0.7635], ["Ga", 0.1259, 0.8058, 0.6897], ["Ga", 0.5087, 0.9802, 0.8975], ["Ga", 0.5317, 0.7997, 0.8502], ["O", 0.1681, 0.5184, 0.6633], ["O", 0.5308, 0.8082, 0.8123], ["Ga", 0.6339, 0.8183, 0.6553], ["Ga", 0.5718, 0.5625, 0.6914], ["Ga", 0.7297, 0.7044, 0.8774], ["O", 0.6689, 0.131, 0.7161], ["O", 0.1529, 0.3797, 0.717], ["O", 0.9748, 0.9836, 0.9607], ["O", 0.5217, 0.4906, 0.9603], ["Ga", 0.339, 0.5207, 0.6407], ["Ga", 0.3977, 0.4789, 0.8636], ["Ga", 0.0919, 0.5554, 0.7914], ["Ga", 0.25, 0.1344, 0.7538], ["O", 0.0143, 0.498, 0.6207], ["O", 0.5037, 0.9597, 0.8588], ["Ga", 0.8458, 0.8623, 0.703], ["O", 0.8783, 0.6686, 0.8683], ["O", 0.0444, 0.4726, 0.7556], ["Ga", 0.0136, 0.3301, 0.9467], ["Ga", 0.056, 0.2364, 0.8807], ["O", 0.6482, 0.8545, 0.6196], ["Ga", 0.6574, 0.5074, 0.6324], ["O", 0.7199, 0.4586, 0.7213], ["O", 0.01, 0.8709, 0.8189], ["O", 0.8446, 0.0497, 0.8157], ["O", 0.3865, 0.14, 0.8679], ["O", 0.2287, 0.2447, 0.6706], ["Ga", 0.6702, 0.4836, 0.9467], ["Ga", 0.3319, 0.9923, 0.643], ["Ga", 0.1566, 0.1137, 0.6429], ["O", 0.0018, 0.9865, 0.622], ["Ga", 0.2665, 0.9909, 0.938], ["O", 0.4286, 0.1915, 0.741], ["O", 0.8236, 0.7593, 0.9116], ["O", 0.8959, 0.0482, 0.7075], ["Ga", 0.9727, 0.8163, 0.7527], ["O", 0.1796, 0.0631, 0.9149], ["O", 0.0307, 0.2246, 0.9185], ["O", 0.6772, 0.504, 0.6695], ["O", 0.9091, 0.3629, 0.805], ["O", 0.1405, 0.9528, 0.7671], ["O", 0.0461, 0.0664, 0.8669], ["Ga", 0.9499, 0.8113, 0.6451], ["Ga", 0.9557, 0.2473, 0.8234], ["Ga", 0.6682, 0.1793, 0.9451], ["O", 0.571, 0.5317, 0.7632], ["O", 0.1638, 0.8306, 0.9616], ["O", 0.5471, 0.0062, 0.9637], ["O", 0.1439, 0.2953, 0.9645], ["O", 0.7985, 0.7766, 0.7662], ["O", 0.1214, 0.9505, 0.664], ["Ga", 0.7188, 0.2824, 0.7981], ["O", 0.75, 0.5648, 0.8169], ["Ga", 0.5898, 0.7056, 0.7505], ["O", 0.8043, 0.8187, 0.6657], ["Ga", 0.1096, 0.5061, 0.7004], ["Ga", 0.6737, 0.2006, 0.6337], ["Ga", 0.3503, 0.2141, 0.697], ["Ga", 0.5553, 0.3787, 0.7423], ["Ga", 0.7596, 0.4107, 0.6878], ["O", 0.5611, 0.8541, 0.9094], ["O", 0.312, 0.8624, 0.6715], ["O", 0.283, 0.1307, 0.9624], ["Ga", 0.303, 0.7457, 0.7424], ["Ga", 0.9836, 0.0134, 0.8305], ["O", 0.6632, 0.3527, 0.6184], ["O", 0.9227, 0.4412, 0.7053], ["O", 0.5835, 0.5148, 0.8691], ["O", 0.1832, 0.1292, 0.7179], ["Ga", 0.5997, 0.029, 0.7478], ["O", 0.8382, 0.2097, 0.9619], ["O", 0.3891, 0.6336, 0.8629], ["O", 0.5073, 0.0463, 0.6224], ["O", 0.6531, 0.3188, 0.9639], ["Ga", 0.233, 0.134, 0.879], ["O", 0.2254, 0.7434, 0.7755]]}, "definitions": "The barrier for holes is the channel's valence edge less the insulator's, and that for electrons is the insulator's conduction edge less the channel's. By our own rule, the glass's valence edge passes over one filled level for every 20 anions, which in oxides usually puts it 0.2 to 0.7 eV under the highest, and with nitrogen can put it further. Its conduction edge passes over up to as many empty levels that are spread over fewer than ten atoms.", "notes_on_the_results": {"known_limit": "Against 12 measured cases on GaN and SiC, ten of this method's conduction edges were within about 0.8 eV, as often high as low. MgO's was about 3 eV too low, and that of an oxide of Al and Ti 1.5 eV too high. So a change in the barrier for electrons between insulators was no better than predicting none. "}, "run_times": ["r²SCAN and HSE06 on the channel's crystal (4 atoms): 11 s on 16 vCPUs (Intel Xeon).", "melt, quench and vibrations of the glass with PET-MAD, 6 runs (125 atoms): 2,142 to 2,286 s each on 4 vCPUs (AMD EPYC).", "r²SCAN relaxation of the glass in the DFT code, 6 runs (125 atoms): 135 to 645 s each on 16 vCPUs (AMD EPYC, Intel Xeon).", "levels of the glass in the DFT code, once with HSE06 and twice with dielectric-dependent PBE0, 6 runs (125 atoms): 434 to 827 s each on 16 vCPUs (AMD EPYC).", "melt and quench of the insulator on the channel with PET-MAD, 10 runs (307 atoms): 1,399 to 2,267 s each on 16 vCPUs (AMD EPYC).", "r²SCAN relaxation of the stack in the DFT code, 10 runs (397 atoms): 241 to 685 s each on 16 vCPUs (AMD EPYC, Intel Xeon)."]}